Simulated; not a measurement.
{"formula": "Ra(BF4)Cl", "space_group": "Pmn2_1", "property": "spin–orbit splittings at the band edges", "method": {"name": "r²SCAN with spin–orbit coupling", "program": "dft", "known_error": "In our tests on 11 semiconductors with no atom heavier than tellurium, r²SCAN's split-off energies were typically 5% under the measured ones (in Carrier and Wei, arXiv:cond-mat/0403409), while its gaps are usually too narrow, and its spin splittings have had only one test against measurement (Sakano et al., arXiv:1205.3005)."}, "notes": ["The bands, and so the gap, were made self-consistent with spin–orbit coupling, with no atom moved.", "Coordinates of k are in the reciprocal axes of the conventional cell.", "The remaining notes are on the crystal's structure and ground state.", "Nearly all the compounds of Ra from which the hull is built are copies of like elements' compounds, so a missing competing phase is likelier than usual.", "The gap of a halide in r²SCAN is typically 25 to 35% too narrow, by our tests."], "structure": {"cell": {"a": 5.338, "b": 9.584, "c": 4.824}, "sites": [["Ra", "2a", 0, 0.2043, 0], ["B", "2a", 0, 0.6335, 0.0835], ["Cl", "2a", 0, 0.9801, 0.499], ["F", "2a", 0, 0.4956, -0.0035], ["F", "2a", 0, 0.6428, 0.3734], ["F", "4b", 0.2164, 0.7018, 0.984]], "relaxed_in": "r²SCAN", "starting_structure": "a guess, made by putting other elements into another crystal's structure, with its cell estimated from like compounds, by learned potentials and a fit to DFT's volumes"}, "values": {"r²SCAN_gap_without_the_coupling_eV": 6.34, "r²SCAN_gap_with_the_coupling_eV": 6.31, "valence_top_at": "near k = (0, 0.47, 0)", "conduction_bottom_at": "Γ", "valence_spin_splitting_meV": 0, "valence_spin_splitting_coefficient_α_eV_Å": "under 0.05", "conduction_spin_splitting_meV": 0, "conduction_spin_splitting_coefficient_α_eV_Å": "under 0.05"}, "ground_state": {"method": "r²SCAN", "program": "dft", "energy_above_hull_meV_per_atom": 0, "magnetic_order": "none"}, "notes_on_the_results": {"notes": ["Without the coupling, neither edge is a threefold level that lies clear of the other bands, so no split-off energy is given.", "Spins at the valence edge: the band's two branches lie within 1 meV of each other. Near the zone-boundary point k = (0, 0.5, 0) they have no splitting that is linear in k, or one with a coefficient under 0.05 eV Å.", "Spins at the conduction edge: the band's two branches lie within 1 meV of each other. Near Γ they have no splitting that is linear in k, or one with a coefficient under 0.05 eV Å. The fit gives about 0.013, which is too small to be resolved here."]}, "run_times": {"this_property": ["r²SCAN+SOC single point with band energies (14 atoms, 48 k-points, with a search for the band edges over many further k-points): 5.8 min on 16 vCPUs (Intel Xeon)."]}}